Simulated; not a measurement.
{"formula": "Tl10Hg3Cl16", "space_group": "I4/m", "property": "spin–orbit splittings at the band edges", "method": {"name": "r²SCAN with spin–orbit coupling", "program": "dft", "known_error": "In our tests on 11 semiconductors with no atom heavier than tellurium, r²SCAN's split-off energies were typically 5% under the measured ones (in Carrier and Wei, arXiv:cond-mat/0403409), while its gaps are usually too narrow, and its spin splittings have had only one test against measurement (Sakano et al., arXiv:1205.3005)."}, "notes": ["The bands, and so the gap, were made self-consistent with spin–orbit coupling, with no atom moved.", "The crystal has an inversion, which with time reversal keeps every level twofold, so no band's spins are split.", "Coordinates of k are in the reciprocal axes of the conventional cell.", "The remaining notes are on the crystal's structure and ground state.", "Without spin–orbit coupling, the gap in r²SCAN+rVV10 of a halide of Tl or Pb is typically about 10% too narrow."], "structure": {"cell": {"a": 8.306, "c": 23.699}, "sites": [["Tl", "4e", 0, 0, 0.2632], ["Tl", "16i", 0.1326, 0.3363, 0.4105], ["Hg", "2a", 0, 0, 0], ["Hg", "4d", 0, 0.5, 0.25], ["Cl", "4e", 0, 0, 0.1002], ["Cl", "4e", 0, 0, 0.3993], ["Cl", "8h", 0.1512, 0.3257, 0], ["Cl", "16i", 0.173, 0.665, 0.3148]], "relaxed_in": "r²SCAN+rVV10", "starting_structure": "a calculated one from the Materials Project"}, "values": {"r²SCAN_gap_without_the_coupling_eV": 2.73, "r²SCAN_gap_with_the_coupling_eV": 2.68, "valence_top_at": "zone-boundary point k = (0, 0, 1)", "conduction_bottom_at": "Γ", "valence_spin_splitting_meV": 0, "valence_spin_splitting_coefficient_α_eV_Å": 0, "conduction_spin_splitting_meV": 0, "conduction_spin_splitting_coefficient_α_eV_Å": 0}, "ground_state": {"method": "r²SCAN+rVV10", "program": "dft", "energy_above_hull_meV_per_atom": 9, "magnetic_order": "none"}, "notes_on_the_results": {"notes": ["Without the coupling, neither edge is a threefold level that lies clear of the other bands, so no split-off energy is given."]}, "run_times": {"this_property": ["r²SCAN single point (29 atoms, 16 k-points): 20 s on 4 vCPUs (AMD EPYC).", "r²SCAN single point (29 atoms, 75 k-points): 9 s on 16 vCPUs (AMD EPYC).", "r²SCAN single point with band energies, 2 runs (29 atoms, 16 k-points): 12 s (bands at 12 k-points) and 24 s (bands at 38 k-points) on 16 vCPUs (AMD EPYC).", "r²SCAN+SOC single point with band energies (29 atoms, 16 k-points, with a search for the band edges over many further k-points): 44 s on 16 vCPUs (AMD EPYC).", "Together these used 25 vCPU-minutes."]}}